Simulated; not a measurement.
{"formula": "SnMoO2", "space_group": "P2/c", "property": "orbital make-up of the electronic states", "method": {"name": "r²SCAN+U+rVV10 (U = 2.7 eV on Mo), with Löwdin's projections of the states", "program": "our DFT code", "known_error": "In our tests on eleven compounds of Cr to Ni, VASP's U, which acts on other orbitals than our DFT code's, gave the d states 1 to 9 points more of the valence edge, in one made the lowest empty state another band's, and moved the d states' centre up by up to 0.4 eV and the anion's p down by up to 0.6 in the five where those were compared, while another choice of orbitals often changes a share by 10 to 60% of itself."}, "notes": ["Our DFT code projects the states on free atoms' orbitals, made orthogonal by Löwdin's method, and our own script averages over energy, so counts and shares are approximate.", "A shell's centre is the mean energy of the middle 80% of its filled states, over all its element's atoms, and its marks are the means around their 10% and 90% points. Its count includes its share of the bonds, so a formally empty shell has one too.", "What a shell has below the lowest energy that is counted, as in the 2s bands of N, O and F, is left out, so its count can be short.", "Energies are from the Fermi level, and states are counted down to −12 eV, or −17 for Sn 5s. A shell may have gaps between its marks, so its centre is a mean and needn't be a level. Weight in a distant band can pull a mark far out, and the centre too.", "The U lowers the filled states of the shell that it acts on and raises the empty ones, so these figures depend on its size.", "Densities of states are of both spins, and are converged to about 5%, except beside narrow peaks and in dips. Those at the Fermi level are averaged over about 0.1 eV, so beside a steep edge they take in its tail.", "The rest of the states lies in shells that aren't named, such as most elements' outer s, or in no orbital, as between the atoms. Most metals' empty p shells aren't projected on, so their neighbours' counts and shares take in part of that weight.", "These states are calculated without spin–orbit coupling, which would split Sn 5p.", "The remaining notes are on the crystal's structure and ground state.", "In r²SCAN+U, our DFT code puts Mo₂O₃, of which our lists have no measured sample, 0.2 eV per Mo below a mixture of Mo and MoO₂, with the metal at its fitted energy. VASP, whose U acts on other orbitals, puts it 0.1 eV above. So the energy of a reaction in which trivalent Mo changes its valence is unsure by a few tenths of an eV per Mo, which can bear on the energy above the hull.", "r²SCAN+U+rVV10 can choose the wrong magnetic order, or give one to a crystal that really has none."], "caution": "The crystal's structure or ground state is in some doubt; see the notes after the results.", "structure": {"cell": {"a": 6.972, "b": 3.18, "c": 5.63, "beta": 106.07}, "sites": [["Sn", "2e", 0, 0.2299, 0.25], ["Mo", "2f", 0.5, 0.7373, 0.25], ["O", "4g", 0.3407, 0.2366, 0.3658]], "relaxed_in": "r²SCAN+U+rVV10 (U = 2.7 eV on Mo)", "starting_structure": "a calculated one from the Alexandria database"}, "values": {"filled_shells": {"Sn 5s": {"electrons_per_atom": 1.5, "centre_eV": -6.43, "lower_mark_eV": -9.9, "upper_mark_eV": -1.2}, "Sn 5p": {"electrons_per_atom": 1.8, "centre_eV": -4.12, "lower_mark_eV": -8.4, "upper_mark_eV": -0.8}, "Mo 4d": {"electrons_per_atom": 4.1, "centre_eV": -3.63, "lower_mark_eV": -7.0, "upper_mark_eV": -1.2}, "O 2p": {"electrons_per_atom": 5.0, "centre_eV": -5.01, "lower_mark_eV": -7.0, "upper_mark_eV": -2.4}}, "states_at_the_fermi_level_per_eV_per_atom": 0.12, "mean_states_per_eV_per_atom_in_ranges_from_the_fermi_level": {"−1.5 to 0 eV": 0.38, "−0.3 to 0 eV": 0.14, "0 to 0.3 eV": 0.12, "0 to 1.5 eV": 0.11}, "shares_at_the_fermi_level_percent": {"Sn 5p": 52, "Sn 5s": 24, "O 2p": 13, "Mo 4d": 7, "the rest": 4}, "states_at_the_fermi_level_per_eV_per_atom_of_its_element": {"Sn 5s": 0.12, "Sn 5p": 0.26, "Mo 4d": 0.034, "O 2p": 0.034}}, "ground_state": {"method": "r²SCAN+U+rVV10", "program": "our DFT code", "energy_above_hull_meV_per_atom": 67, "magnetic_order": "antiferromagnetic"}, "notes_on_the_results": {"notes": ["Within 1.5 eV of the Fermi level the density of states, per eV and atom and averaged over about 0.1 eV, is highest (0.88) at −1.45 eV. It stays above half of that from −2.03 to −0.98 eV, which reaches beyond those 1.5 eV. Within 1.5 eV of the Fermi level it is lowest (0.079) at +0.50 eV.", "The remaining notes are on the crystal's structure and ground state.", "The crystal's relaxation began in space group P3m1 with 4 atoms in the primitive cell, and didn't keep that symmetry.", "The electrons with a U may settle in several states, and this is the lowest that a search found in this cell.", "The crystal comes out as a metal with its U, which suits insulators: a U favours moments, and an order of charges or orbitals that would open a gap can be missed.", "A U works against bonds between atoms of Mo or W, and favours moments in their place: in our tests with r²SCAN, it removed the pairs of MoO₂'s measured structure, and took the real La₂Mo₂O₇ from 9 to 67 meV per atom above the hull. Here such atoms have moments and lie near enough to bond, so those moments, the structure and any gap may be false, and the crystal may seem more stable than it is."]}, "run_times": {"this_property": ["Our DFT code, r²SCAN+U+rVV10 single point with density of states (16 atoms, 252 k-points, 1,320-point k-mesh for the density of states, spin-polarised): 2.2 min on 16 vCPUs (AMD EPYC)."]}}